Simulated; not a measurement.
{"formula": "RbKTeO4", "space_group": "Ama2", "property": "spin–orbit splittings at the band edges", "method": {"name": "r²SCAN with spin–orbit coupling", "program": "dft", "known_error": "In our tests on 11 semiconductors with no atom heavier than tellurium, r²SCAN's split-off energies were typically 5% under the measured ones (in Carrier and Wei, arXiv:cond-mat/0403409), while its gaps are usually too narrow, and its spin splittings have had only one test against measurement (Sakano et al., arXiv:1205.3005)."}, "notes": ["The bands, and so the gap, were made self-consistent with spin–orbit coupling, with no atom moved.", "Coordinates of k are in the reciprocal axes of the conventional cell.", "The remaining notes are on the crystal's structure and ground state.", "The gap in r²SCAN is typically 20 to 30% too narrow, by our tests."], "structure": {"cell": {"a": 8.366, "b": 10.69, "c": 6.532}, "sites": [["Rb", "4b", 0.25, 0.1916, 0], ["K", "4a", 0, 0, 0.4931], ["Te", "4b", 0.25, 0.3453, 0.4861], ["O", "4b", 0.25, 0.4375, 0.722], ["O", "4b", 0.25, 0.4531, 0.2685], ["O", "8c", 0.0748, 0.2455, 0.4715]], "relaxed_in": "r²SCAN", "starting_structure": "a calculated one, made by putting other elements into a structure from the Materials Project or the Crystallography Open Database and relaxing it with the learned potential PET-OMat"}, "values": {"r²SCAN_gap_without_the_coupling_eV": 3.49, "r²SCAN_gap_with_the_coupling_eV": 3.49, "valence_top_at": "near k = (0, 0.98, 0.01)", "conduction_bottom_at": "Γ", "valence_spin_splitting_meV": 0, "valence_spin_splitting_coefficient_α_eV_Å": "under 0.05", "conduction_spin_splitting_meV": 0, "conduction_spin_splitting_coefficient_α_eV_Å": "under 0.05"}, "ground_state": {"method": "r²SCAN", "program": "dft", "energy_above_hull_meV_per_atom": 29, "magnetic_order": "none"}, "notes_on_the_results": {"notes": ["Without the coupling, neither edge is a threefold level that lies clear of the other bands, so no split-off energy is given.", "Spins at the valence edge: the band's two branches lie within 1 meV of each other. Near the zone-boundary point k = (0, 1, 0) they have no splitting that is linear in k, or one with a coefficient under 0.05 eV Å. The fit gives about 0.006, which is too small to be resolved here.", "Spins at the conduction edge: the band's two branches lie within 1 meV of each other. Near Γ they have no splitting that is linear in k, or one with a coefficient under 0.05 eV Å."]}, "run_times": {"this_property": ["r²SCAN+SOC single point with band energies (14 atoms, 45 k-points, with a search for the band edges over many further k-points): 85 s on 16 vCPUs (Intel Xeon)."]}}